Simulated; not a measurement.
{"material": "amorphous La₅₃Ti₃₅Y₁₂ oxide", "nominal_atomic_percent": {"La": 19.81, "O": 62.62, "Ti": 13.08, "Y": 4.49}, "how_its_cells_were_made": "The learned potential PET-MAD-S 1.6 cooled 6 melts of about 99 atoms (starting temperature 3900 to 4400 K) at 85 to 97 K/ps, with its pressure corrected to DFT's, to 45% of their starting temperature, and then to 300 K in a few ps. VASP, in r²SCAN+rVV10 without spin, then relaxed each glass's atoms and volume at 0 K. Springs kept the hot anions from pairing. So fast a quench leaves more disorder than a real glass has, and the composition may really crystallise or unmix.", "cell": "Number 3 of 6. One cell's values scatter about the glass's.", "atoms_in_the_cell": {"La": 20, "O": 62, "Ti": 13, "Y": 4}, "structure": {"method": "A learned potential's quench, last relaxed in r²SCAN+rVV10 by our DFT code.", "cubic_cell_side_angstrom": 11.375, "positions_angstrom": {"La": [[7.86, 7.65, 8.51], [2.62, 0.9, 1.1], [10.58, 10.85, 0.83], [5.64, 6.72, 2.16], [2.36, 8.34, 7.52], [7.37, 2.77, 4.59], [3.08, 1.86, 5.14], [8.31, 9.64, 3.8], [10.43, 1.24, 4.89], [2.45, 3.41, 8.77], [7.59, 4.39, 10.96], [9.83, 5.13, 2.58], [4.68, 6.11, 9.54], [6.34, 10.98, 1.1], [0.01, 6.12, 9.59], [2.56, 5.0, 1.21], [8.27, 0.44, 9.09], [4.48, 0.3, 9.17], [10.9, 2.48, 10.31], [4.66, 5.44, 5.51]], "O": [[9.51, 2.66, 3.21], [7.13, 8.82, 1.87], [7.65, 8.5, 6.05], [3.71, 7.15, 0.33], [0.9, 1.8, 8.24], [5.4, 1.3, 5.15], [4.88, 1.19, 1.85], [6.19, 7.02, 4.57], [9.29, 7.45, 4.19], [8.85, 2.75, 9.19], [4.34, 9.01, 2.36], [5.72, 9.93, 4.67], [2.0, 8.9, 3.94], [0.47, 1.32, 0.58], [8.72, 0.16, 2.41], [9.03, 1.05, 0.0], [10.25, 7.68, 8.42], [10.36, 6.5, 0.42], [4.3, 4.57, 7.69], [10.97, 11.26, 9.48], [10.65, 10.01, 4.79], [6.67, 3.99, 6.59], [7.93, 0.25, 5.34], [6.65, 6.98, 10.49], [9.01, 9.44, 10.52], [6.43, 1.25, 7.66], [1.25, 4.32, 10.69], [11.3, 4.52, 7.65], [5.57, 10.05, 7.26], [3.91, 8.19, 5.55], [8.86, 5.57, 9.42], [1.24, 0.12, 6.0], [3.92, 2.06, 7.42], [5.53, 7.24, 7.52], [3.99, 10.31, 11.34], [4.99, 4.51, 0.97], [11.3, 5.26, 4.48], [5.21, 3.67, 3.84], [9.03, 9.83, 7.98], [6.44, 11.33, 10.33], [9.53, 3.55, 0.73], [3.2, 1.83, 10.39], [2.33, 4.95, 5.72], [3.6, 6.06, 3.3], [8.75, 6.26, 6.68], [7.79, 5.89, 1.5], [5.88, 3.64, 9.46], [7.06, 2.62, 1.8], [10.16, 8.72, 1.83], [3.08, 2.99, 2.27], [1.58, 9.31, 1.18], [0.85, 7.42, 6.12], [3.16, 11.1, 4.21], [0.19, 8.48, 10.58], [2.54, 10.61, 8.44], [0.88, 2.7, 5.28], [0.29, 9.62, 7.63], [8.06, 4.98, 4.18], [2.47, 6.6, 8.96], [0.7, 0.19, 3.09], [0.95, 6.53, 2.11], [9.27, 2.73, 6.03]], "Ti": [[3.29, 8.88, 0.81], [1.08, 10.43, 4.38], [0.99, 11.37, 7.96], [5.79, 8.55, 6.16], [3.9, 9.47, 4.1], [5.58, 3.12, 7.78], [6.29, 0.09, 6.07], [10.44, 9.41, 9.22], [8.0, 6.56, 5.05], [8.77, 2.03, 1.63], [0.14, 7.84, 1.04], [0.61, 4.38, 5.88], [4.99, 3.04, 2.14]], "Y": [[8.43, 7.74, 0.48], [10.3, 8.33, 6.29], [8.98, 4.2, 7.56], [1.68, 6.72, 4.21]]}}, "density": {"method": "The volume that VASP's r²SCAN+rVV10 gave after the learned potential's quench.", "known_error": "It was 4% from the measured density (root mean square) in 45 oxide glasses and dense films.", "g_per_cm3": 5.36}, "thermal_conductivity": {"method": "Calculated by the harmonic theory of Allen and Feldman, in r²SCAN+rVV10 without spin, by our plane-wave PAW DFT code. That relaxed the cell's atoms again at its volume, to 0.003 eV/Å, and found its force constants by perturbation theory, at 500 eV and Γ. They were interpolated to 4×4×4 wavevectors, with the long-ranged forces of the Born charges. A mode's diffusivity sums its couplings to the others by the heat flux, and we gave that sum's delta function a Gaussian's standard deviation of 0.95 meV, which is four spacings of the lower half of the modes. The modes have Bose–Einstein statistics, and the structure is frozen at every temperature. Anharmonicity, the long free paths of sound waves, any electrons' heat and a film's interfaces are left out.", "known_error": "It usually reads low, and it failed its check on films. For about 55 bulk oxide glasses at room temperature, it gave a median 0.8 of the measured value, and 0.65 to 1.1 for eight in ten. About a quarter of those were measured as diffusivities, which we multiplied by our own heat capacities. For 19 oxide and nitride films the median was 0.8 too, but that range was 0.5 to 1.6, and it predicted the changes between one laboratory's films no better than assuming none. In–Zn and In–Ga–Zn oxides read 0.45 to 0.75, and no oxide of Hf or Zr could be checked. Other temperatures are nearly unchecked, and the cold values can be much lower still, as Si₃N₄'s was at 100 K.", "cautions": ["Some of these results are doubtful; see the notes after them."], "at_300_k_w_per_m_k": 0.785, "along_x_y_and_z_at_300_k_w_per_m_k": [0.825, 0.787, 0.744], "by_temperature_w_per_m_k": {"100 K": 0.414, "150 K": 0.559, "200 K": 0.662, "250 K": 0.735, "300 K": 0.785, "400 K": 0.848, "500 K": 0.882, "600 K": 0.903}, "notes_on_the_results": {"cautions": ["In this cell, some interpolated modes away from Γ are imaginary, and are left out."]}}, "dielectric_response": {"method": "Perturbation theory in r²SCAN+rVV10 by our DFT code, on a shifted 2×2×2 mesh, with the ions' part from the harmonic modes at Γ. One soft mode can dominate that part in a cell.", "known_error": "These weren't themselves checked against measurements. In 356 oxide cells both constants were a median 2% above those of a method in VASP, whose static constant erred by about 25% against measured oxides. That one was 1.6 to 1.8 times too high for five of nine films with much La or Zr, and only 0.4 to 0.6 of the four highest measured constants, those of Nb₂O₅, SrTa₂O₆, LaLuO₃ and a bismuth borate.", "electronic_dielectric_constant": 4.36, "static_dielectric_constant": 28.0, "mean_born_charges_e": {"La": 4.22, "O": -2.51, "Ti": 4.31, "Y": 3.88}}, "run_times": ["r²SCAN+rVV10 relaxation, perturbation theory with a field and Allen–Feldman sums in our DFT code (99 atoms): 735 s on 16 vCPUs (AMD EPYC)."]}